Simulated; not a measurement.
{"formula": "Dy2BiO2", "space_group": "I4/mmm", "property": "orbital make-up of the electronic states", "method": {"name": "r²SCAN, with Löwdin's projections of the states", "program": "our DFT code", "known_error": "In our tests on 61 crystals, our DFT code and VASP agreed within 0.05 eV on a centre and 1 point on a share nine times in ten, but another choice of orbitals often changes a share by 10 to 60% of itself, and typically moves a centre by 0.1 eV, or by 0.3 for an early metal's d and 0.7 for a metal's p."}, "notes": ["Our DFT code projects the states on free atoms' orbitals, made orthogonal by Löwdin's method, and our own script averages over energy, so counts and shares are approximate.", "A shell's centre is the mean energy of the middle 80% of its filled states, over all its element's atoms, and its marks are the means around their 10% and 90% points. Its count includes its share of the bonds, so a formally empty shell has one too.", "What a shell has below the lowest energy that is counted, as in the 2s bands of N, O and F, is left out, so its count can be short.", "Energies are from the Fermi level, and states are counted down to −12 eV, or −17 for Bi 6s. A shell may have gaps between its marks, so its centre is a mean and needn't be a level. Weight in a distant band can pull a mark far out, and the centre too.", "Densities of states are of both spins, and are converged to about 5%, except beside narrow peaks and in dips. Those at the Fermi level are averaged over about 0.1 eV, so beside a steep edge they take in its tail.", "The rest of the states lies in shells that aren't named, such as most elements' outer s, or in no orbital, as between the atoms. Most metals' empty p shells aren't projected on, so their neighbours' counts and shares take in part of that weight.", "The d shell of Dy is wide enough to take in part of the neighbours' states, so its weight in the filled states and at the Fermi level can be too high.", "These states are calculated without spin–orbit coupling, which would split Bi 6p.", "The remaining notes are on the crystal's structure and ground state.", "Dy is calculated as trivalent, with its 4f electrons held in the core, so their moment and levels are left out. Its PAW file is pslibrary's, regenerated with an added f projector that was set by agreement with VASP.", "The ground state's values with spin–orbit coupling are our DFT code's without it, plus the changes that VASP finds in r²SCAN, since our DFT code can't add it with our PAW files that hold 4f electrons in the core."], "structure": {"cell": {"a": 3.857, "c": 13.461}, "sites": [["Dy", "4e", 0, 0, 0.3319], ["Bi", "2a", 0, 0, 0], ["O", "4d", 0, 0.5, 0.25]], "relaxed_in": "r²SCAN", "starting_structure": "a calculated one from the Materials Project"}, "values": {"filled_shells": {"Dy 5d": {"electrons_per_atom": 1.4, "centre_eV": -4.62, "lower_mark_eV": -7.1, "upper_mark_eV": -1.5}, "Bi 6s": {"electrons_per_atom": 1.8, "centre_eV": -10.68, "lower_mark_eV": -11.3, "upper_mark_eV": -8.6}, "Bi 6p": {"electrons_per_atom": 3.7, "centre_eV": -2.05, "lower_mark_eV": -3.7, "upper_mark_eV": -0.8}, "O 2p": {"electrons_per_atom": 4.8, "centre_eV": -4.91, "lower_mark_eV": -5.9, "upper_mark_eV": -3.5}}, "states_at_the_fermi_level_per_eV_per_atom": 0.12, "mean_states_per_eV_per_atom_in_ranges_from_the_fermi_level": {"−1.5 to 0 eV": 0.18, "−0.3 to 0 eV": 0.12, "0 to 0.3 eV": 0.12, "0 to 1.5 eV": 0.15}, "shares_at_the_fermi_level_percent": {"Bi 6p": 71, "Dy 5d": 18, "O 2p": 3, "Bi 6s": 3, "the rest": 5}, "states_at_the_fermi_level_per_eV_per_atom_of_its_element": {"Dy 5d": 0.052, "Bi 6s": 0.015, "Bi 6p": 0.41, "O 2p": 0.01}}, "ground_state": {"method": "r²SCAN", "program": "our DFT code", "energy_above_hull_meV_per_atom": 0, "magnetic_order_without_4f_moments": "none"}, "notes_on_the_results": {"notes": ["Within 1.5 eV of the Fermi level the density of states, per eV and atom and averaged over about 0.1 eV, is highest (0.47) at the lower end of that range. Within 1.5 eV of the Fermi level it is lowest (0.11) at −0.45 eV."]}, "run_times": {"this_property": ["Our DFT code, r²SCAN single point with density of states (5 atoms, 10×10×10 k-mesh, 18×18×18 k-mesh for the density of states): 12 s on 16 vCPUs (AMD EPYC)."]}}